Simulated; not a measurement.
{"formula": "NbVIr2Sn2", "space_group": "Pm", "property": "electric field gradients and quadrupole couplings", "method": {"name": "r²SCAN", "program": "dft", "known_error": "These runs use's own PAW data, which differ from the ground state's."}, "notes": ["The gradients are for atoms at rest. Vzz is the tensor's principal value of largest size. A coupling is the size of eQVzz/h, for the isotope's tabulated quadrupole moment Q (Stone, IAEA, INDC(NDS)-0833, 2021). A site's number counts its element's sites in the structure's order.", "Spin–orbit coupling is left out, which can move the gradients at and beside Ir and Sn. In our tests it moved some heavy elements' by next to nothing, and Bi's in Bi₂Se₃ by over half.", "The remaining notes are on the crystal's structure and ground state.", "In an intermetallic compound, boride, carbide or silicide of a transition metal, the gap in r²SCAN can be too wide as well as too narrow."], "caution": "Some of these results are doubtful; see the notes after them.", "values": {"sites": {"Nb1": {"Vzz_1e21_V_per_m2": -0.48, "asymmetry": 0.93, "isotope": "93Nb", "quadrupole_coupling_size_MHz": 3.73, "highest_NQR_line_MHz": 0.576}, "Nb2": {"Vzz_1e21_V_per_m2": -0.81, "asymmetry": 0.36, "isotope": "93Nb", "quadrupole_coupling_size_MHz": 6.29, "highest_NQR_line_MHz": 1.04}, "Nb3": {"Vzz_1e21_V_per_m2": -0.84, "asymmetry": 0.33, "isotope": "93Nb", "quadrupole_coupling_size_MHz": 6.48, "highest_NQR_line_MHz": 1.07}, "Nb4": {"Vzz_1e21_V_per_m2": 0.55, "asymmetry": 0.22, "isotope": "93Nb", "quadrupole_coupling_size_MHz": 4.28, "highest_NQR_line_MHz": 0.711}, "V1": {"Vzz_1e21_V_per_m2": -0.35, "asymmetry": 0.43, "isotope": "51V", "quadrupole_coupling_size_MHz": 0.439, "highest_NQR_line_MHz": 0.092}, "V2": {"Vzz_1e21_V_per_m2": 0.36, "asymmetry": 0.09, "isotope": "51V", "quadrupole_coupling_size_MHz": 0.457, "highest_NQR_line_MHz": 0.098}, "V3": {"Vzz_1e21_V_per_m2": 0.36, "asymmetry": 0.78, "isotope": "51V", "quadrupole_coupling_size_MHz": 0.449, "highest_NQR_line_MHz": 0.09}, "V4": {"Vzz_1e21_V_per_m2": 0.54, "asymmetry": 0.72, "isotope": "51V", "quadrupole_coupling_size_MHz": 0.681, "highest_NQR_line_MHz": 0.138}, "Ir1": {"Vzz_1e21_V_per_m2": -0.41, "asymmetry": 0.24, "Vzz_axis": "along c", "isotope": "191Ir", "quadrupole_coupling_size_MHz": 8.07, "highest_NQR_line_MHz": 4.07}, "Ir2": {"Vzz_1e21_V_per_m2": -4.99, "asymmetry": 0.04, "Vzz_axis": "along its bonds to Nb and Sn", "isotope": "191Ir", "quadrupole_coupling_size_MHz": 98.4, "highest_NQR_line_MHz": 49.2}, "Ir3": {"Vzz_1e21_V_per_m2": -6.24, "asymmetry": 0.76, "Vzz_axis": "along a", "isotope": "191Ir", "quadrupole_coupling_size_MHz": 123, "highest_NQR_line_MHz": 67.3}, "Ir4": {"Vzz_1e21_V_per_m2": -4.89, "asymmetry": 0.07, "Vzz_axis": "along its bonds to Nb and Sn", "isotope": "191Ir", "quadrupole_coupling_size_MHz": 96.4, "highest_NQR_line_MHz": 48.2}, "Ir5": {"Vzz_1e21_V_per_m2": -5.5, "asymmetry": 0.85, "Vzz_axis": "along b", "isotope": "191Ir", "quadrupole_coupling_size_MHz": 109, "highest_NQR_line_MHz": 60.4}, "Ir6": {"Vzz_1e21_V_per_m2": 6.06, "asymmetry": 0.05, "Vzz_axis": "along its bonds to Sn and V", "isotope": "191Ir", "quadrupole_coupling_size_MHz": 120, "highest_NQR_line_MHz": 59.8}, "Ir7": {"Vzz_1e21_V_per_m2": -5.45, "asymmetry": 0.82, "Vzz_axis": "along b", "isotope": "191Ir", "quadrupole_coupling_size_MHz": 107, "highest_NQR_line_MHz": 59.4}, "Ir8": {"Vzz_1e21_V_per_m2": -5.05, "asymmetry": 0.09, "Vzz_axis": "along its bonds to Nb and Sn", "isotope": "191Ir", "quadrupole_coupling_size_MHz": 99.7, "highest_NQR_line_MHz": 49.9}, "Sn1": {"Vzz_1e21_V_per_m2": -3.03, "asymmetry": 0.44}, "Sn2": {"Vzz_1e21_V_per_m2": -2.34, "asymmetry": 0.18}, "Sn3": {"Vzz_1e21_V_per_m2": -1.73, "asymmetry": 0.84}, "Sn4": {"Vzz_1e21_V_per_m2": 2.08, "asymmetry": 0.23}, "Sn5": {"Vzz_1e21_V_per_m2": 1.59, "asymmetry": 0.7}, "Sn6": {"Vzz_1e21_V_per_m2": 1.83, "asymmetry": 0.75}, "Sn7": {"Vzz_1e21_V_per_m2": 3.15, "asymmetry": 0.14}, "Sn8": {"Vzz_1e21_V_per_m2": 2.48, "asymmetry": 0.07}}}, "structure": {"cell": {"a": 8.664, "b": 4.338, "c": 12.999, "beta": 109.47}, "sites": [["Nb", "1a", 0, 0, 0], ["Nb", "1a", 0.2509, 0, 0.4986], ["Nb", "1a", 0.5014, 0, 0.0001], ["Nb", "1b", 0.1245, 0.5, 0.7486], ["V", "1a", 0.7482, 0, 0.4967], ["V", "1b", 0.3765, 0.5, 0.25], ["V", "1b", 0.6246, 0.5, 0.7466], ["V", "1b", 0.8749, 0.5, 0.2498], ["Ir", "1a", 0.1868, 0, 0.8744], ["Ir", "1a", 0.44, 0, 0.3722], ["Ir", "1a", 0.6878, 0, 0.8715], ["Ir", "1a", 0.9345, 0, 0.3736], ["Ir", "1b", 0.0632, 0.5, 0.1283], ["Ir", "1b", 0.3166, 0.5, 0.624], ["Ir", "1b", 0.566, 0.5, 0.1274], ["Ir", "1b", 0.8081, 0.5, 0.6209], ["Sn", "1a", 0.1257, 0, 0.2512], ["Sn", "1a", 0.378, 0, 0.749], ["Sn", "1a", 0.6265, 0, 0.2502], ["Sn", "1a", 0.8701, 0, 0.7446], ["Sn", "1b", 0.2519, 0.5, 0.0032], ["Sn", "1b", 0.5015, 0.5, 0.4958], ["Sn", "1b", 0.7504, 0.5, 0.9986], ["Sn", "1b", 0.9965, 0.5, 0.4973]], "relaxed_in": "r²SCAN", "starting_structure": "a calculated one from the Open Quantum Materials Database"}, "ground_state": {"method": "r²SCAN", "program": "dft", "energy_above_hull_meV_per_atom": 30, "magnetic_order": "none"}, "notes_on_the_results": {"notes": ["By Löwdin's projections in the DFT code, Ir3's d orbitals hold 8.05 electrons, and dxy + dx²−y² − (dxz + dyz)/2 − dz² is 0.00, with z along the axis of Vzz; Ir5's d orbitals hold 8.05 electrons, and dxy + dx²−y² − (dxz + dyz)/2 − dz² is 0.00, with z along the axis of Vzz; Ir6's d orbitals hold 8.02 electrons, and dxy + dx²−y² − (dxz + dyz)/2 − dz² is 0.00, with z along the axis of Vzz. These counts move charge from anions to cations, so they compare only between sites with like neighbours, and to about 0.03 electron. A positive imbalance makes Vzz more positive, but uneven p orbitals, which aren't counted, often outweigh it.", "The gradient at Ir1, Ir2, Ir3, Ir4, Ir5, Ir6, Ir7 and Ir8 is less sure than the known error says.", "Where the asymmetry is near 1, Vzz's sign and axis say little."]}, "run_times": {"this_property": ["r²SCAN single point with electric field gradients (24 atoms, 100 k-points): 3.7 min on 4 vCPUs (Intel Xeon).", "r²SCAN single point (24 atoms, 100 k-points): 88 s on 16 vCPUs (Intel Xeon).", "Together these used 38 vCPU-minutes."]}}